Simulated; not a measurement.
{"formula": "LaFe2Al", "space_group": "R3m", "property": "magnetocrystalline anisotropy and orbital moments", "method": {"name": "r²SCAN with spin–orbit coupling, in the projected form, by second variation, summed by tetrahedra", "program": "dft", "known_error": "On 20 ferromagnetic metals in our tests, given their measured structures and orders, it had the measured easy direction for 16 and the anisotropy constant within a factor of two for 10, but another order can reverse its sign. r²SCAN has no unique form for spins that can tilt. On 60 random magnets with small cells, in the DFT code but with smearing, older PAW data and coarser k-meshes, the spin–orbit part in its multicollinear form, which we trust less, differed from the projected form's by a median of 21%, and had the other sign for 6. In the projected form, second variation came within 10% of self-consistent runs for 56 of the 58 of those that had both."}, "notes": ["The anisotropy field is 2K/M, the magnetic hardness is √(K/μ₀M²), and the bound on the energy product is for a coercivity as large as that field.", "The anisotropy is for 0 K, and includes the dipolar energy. We haven't tested the orbital moments against measurements.", "An element's sites are numbered as they come in the structure.", "The remaining notes are on the crystal's structure and ground state.", "r²SCAN puts the magnetic metals Cr, Fe and Co too low in energy beside many of their compounds, so one that has been made can seem unstable, most of all where that element is among its competing phases.", "r²SCAN can give a metal moments that are too large, or that the real one lacks, and can choose the wrong order."], "structure": {"cell": {"a": 4.195, "c": 16.224}, "sites": [["La", "3a", 0, 0, 0], ["Fe", "3a", 0, 0, 0.1989], ["Fe", "3a", 0, 0, 0.5172], ["Al", "3a", 0, 0, 0.8095]], "relaxed_in": "r²SCAN", "starting_structure": "a calculated one from the Alexandria database"}, "values": {"anisotropy_constant_MJ_per_m3": 1.98, "anisotropy_energy_meV_per_magnetic_atom": 0.51, "easy_axis": "c", "direction_is_clear_of_the_k_point_error": true, "anisotropy_field_T": 8.5, "magnetic_hardness_parameter": 2.71, "bound_on_the_energy_product_kJ_per_m3": 67, "spin_magnetisation_T": 0.58, "orbital_moments_μB": {"spins along c": {"La": -0.013, "Fe1": 0.049, "Fe2": 0.059, "Al": -0.004}, "spins along a": {"La": -0.014, "Fe1": 0.048, "Fe2": 0.046, "Al": -0.002}}}, "ground_state": {"method": "r²SCAN", "program": "dft", "energy_above_hull_meV_per_atom": 211, "magnetic_order": "ferromagnetic"}, "notes_on_the_results": {"notes": ["Spin–orbit coupling is added to the collinear state by second variation. In r²SCAN the spin moments within atomic spheres are La −0.23, Fe1 2.56, Fe2 2.59, Al −0.08 μB.", "The easy axis is c. Spins at right angles to it, along a, cost 0.51 meV per magnetic atom more, so K = 1.98 MJ/m³, to within about 0.09 from the k-points and how they are summed.", "In meV per magnetic atom, the energy along a less that along c is made of +0.57 from spin–orbit coupling in second variation with smearing, +0.00 from removing the smearing and −0.06 from the dipolar fields between the atoms (without a sample's shape). Half the change in each element's spin–orbit energy is La +0.13, Fe +0.42, Al +0.00. That splits what two elements cause together equally between them, and would add up to the first part if second order were exact.", "Orbital moments are means over a site's atoms, projected on orthogonalised (Löwdin) atomic orbitals, in second variation, and positive where parallel to the atom's spin.", "The dipolar part is summed over the spin density of the run without spin–orbit coupling. It leaves out each atom's field on itself, taking an atom to be all the points that lie nearest to it.", "In its projected form, r²SCAN sees the spin density only along the direction that is being tested, so a tilt of the spins away from that direction has no exchange field.", "The finest k-mesh has 4,000 points. The directions' energies are summed on it by tetrahedra, which have no smearing but converge more slowly with the k-mesh. The density, the spin and orbital moments and the elements' shares have a Gaussian smearing of 0.1 eV. The PAW data and the cutoff, of 561 eV, are the defaults of the DFT code.", "The remaining notes are on the crystal's structure and ground state.", "Another structure of this formula, one from Alexandria in space group Pmma, lies 142 meV per atom below the crystal."]}, "run_times": {"this_property": ["r²SCAN single point (4 atoms, 500 k-points, spin-polarised): 14 s on 4 vCPUs (Intel Xeon).", "NumPy and SciPy, dipolar sum over the spin density: 1 s on 4 vCPUs (Intel Xeon).", "r²SCAN single point with force-theorem magnetic anisotropy, continued from the converged state (4 atoms, 500 k-points, 4,000-point k-mesh for the non-self-consistent bands, spin-polarised): 1.7 min on 4 vCPUs (Intel Xeon).", "Together these used 7.8 vCPU-minutes."]}}